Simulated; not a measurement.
{"formula": "Zr1.5Nb1.5Zn3N", "space_group": "Fd-3m", "property": "random alloy", "of": {"alloy": "(Zr1-xNbx)3Zn3N", "x": 0.5}, "method": {"name": "r²SCAN on a special quasirandom cell of 56 atoms, at 0 K and without the entropy of mixing", "program": "The DFT code, and icet 4.0 for the arrangement", "known_error": "We have no test on such alloys, and in our tests on eight alloys of two metals, the mixing energy missed the measured or fitted one by 17 meV per atom on average, and by 48 in Cu–Au."}, "notes": ["The distances are means over each shared site's 2 nearest atoms.", "The formation energy is relative to bcc Nb, ω-Zr (lower in r²SCAN than its usual form), hcp Zn and N₂ molecules."], "values": {"mixing_energy_meV_per_atom": 5.6, "interaction_parameter_eV_per_shared_site": 0.053, "formation_energy_eV_per_atom": -0.725, "density_g_per_cm3": 7.72, "volume_Å3_per_atom": 14.94, "volume_above_vegards_law_percent": 0.5, "mean_nearest_neighbour_distances_Å": {"Zr–N": 2.23, "Nb–N": 2.18}}, "structure": {"origin_choice": 2, "cell": {"a": 11.871}, "sites": [[{"Zr": 0.5, "Nb": 0.5}, "48f", 0.4429, 0.125, 0.125], ["Zn", "16c", 0, 0, 0], ["Zn", "32e", 0.206, 0.206, 0.206], ["N", "16d", 0.5, 0.5, 0.5]], "relaxed_in": "r²SCAN", "starting_structure": "one between the relaxed Zr3Zn3N and Nb3Zn3N, both begun in the structure of Zr3Zn3N, which is a calculated one from the Materials Project"}, "ground_state": {"method": "r²SCAN", "program": "dft", "energy_above_hull_meV_per_atom": 29}, "notes_on_the_results": {"notes": ["Among measured and predicted phases the hull is of Zr3Zn3N (Fd-3m), Nb6Zn6N (Fd-3m), NbZn2 (P6_3/mmc) and ZrN (P6_3/mmc), and lies 23 meV per atom below the end members in this structure, from which the mixing energy is taken.", "The mixing energy takes the end members on their usual meshes, and would be 5.6 meV per atom with them on the cell's own k-points. In our tests on small cells of metals, the k-points left errors of up to 4 meV per atom in the mixing energy.", "Neither end member was found to have moments, and the cell was calculated without spin. Another cell, which was started with parallel spins on Nb, gave a mixing energy of 5.6 meV per atom, at x = 0.5.", "The structure is the supercell's average, in Zr3Zn3N's symmetry, and the atoms lie up to 0.19 Å from its sites. A learned potential took the relaxation's first steps, and DFT finished it.", "The ZrN on the hull lies 16 meV per atom below a measured form, which is in space group Fm-3m (COD 1538058)."]}, "run_times": {"this_property": ["r²SCAN single point, 6 runs (28 atoms): from 15 s (4×4×4 k-mesh, light settings) to 44 s (4×4×4 k-mesh, spin-polarised, light settings) on 4 vCPUs (AMD EPYC), summing to 3.6 min.", "r²SCAN single point, 6 runs: from 12 s (28 atoms, 6×6×6 k-mesh) to 66 s (56 atoms, 32 k-points, spin-polarised, light settings) on 16 vCPUs (AMD EPYC), summing to 2.5 min.", "r²SCAN relaxation (28 atoms, 5×5×5 k-mesh, spin-polarised, 4 steps): 23 s on 16 vCPUs (AMD EPYC).", "r²SCAN single point with band energies (28 atoms, 5×5×5 k-mesh, bands at 29 k-points): 12 s on 16 vCPUs (AMD EPYC).", "The learned potential PET-MAD, first guess at the structure, which DFT may not use (28 atoms): 16 s on 4 vCPUs (AMD EPYC).", "r²SCAN single point, 4 runs (28 atoms): from 20 s (108 k-points, light settings) to 41 s (6×6×6 k-mesh) on 4 vCPUs (Intel Xeon), summing to 2.0 min.", "r²SCAN single point, 11 runs: from 6 s (28 atoms, 5×5×5 k-mesh, spin-polarised, light settings) to 5.1 min (56 atoms, 108 k-points) on 16 vCPUs, summing to 12 min.", "r²SCAN relaxation, 4 runs (5 steps): from 19 s (28 atoms, 5×5×5 k-mesh) to 9.8 min (56 atoms, 60 k-points, spin-polarised) on 16 vCPUs, summing to 18 min.", "r²SCAN single point with band energies (28 atoms, 5×5×5 k-mesh, bands at 29 k-points): 15 s on 16 vCPUs (Intel Xeon).", "The learned potential PET-OMat, relaxations of the shaken end members, with the choice of their supercell (56 atoms): 37 s on 4 vCPUs (Intel Xeon).", "icet and the learned potential PET-OMat, search for a special quasirandom structure, and its relaxation to start DFT from (56 atoms): 45 s on 4 vCPUs (Intel Xeon).", "Together these used 9.3 vCPU-hours.", "Its runs, timed or not, include those on its pure end members."]}}